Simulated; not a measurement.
{"formula": "Ba3Sr3Sb2N2", "space_group": "P6_3/mmc", "property": "point defect", "of": {"defect": "K on Ba's site"}, "method": {"name": "HSE06 supercell at one k-point, with the atoms held where r²SCAN+rVV10 left them after a search in PBEsol, and corrected for its size", "program": "VASP 6.6.1, with our DFT code for the band gap and the permittivities, and pydefect 0.10.1 for the correction"}, "notes": ["Charges from +1 to −1 were calculated, in a supercell of 60 atoms whose images lie 12.6 Å apart. There, at one mean-value k-point, away from Γ, VASP relaxed ten defect structures with PBEsol, and then, with r²SCAN+rVV10, the best at each charge that the defect held. A relaxation stops, often at its first step in the second functional, once it is predicted to gain under 4 meV more in the first or 8 meV in the second, and that gain is counted. One that runs out of steps may have up to 50 meV left. The size correction (after Kumagai and Oba) uses a static permittivity of 28 to 36 by axis.", "Only the nearest neighbours are listed, so longer bonds may be left out.", "A shallow level's depth isn't the hybrid's own, since the model takes its mass and permittivity from the study in r²SCAN.", "The remaining notes are on the crystal's structure and ground state.", "Without spin–orbit coupling, a narrow gap in r²SCAN+rVV10 of a compound of Sb, Te, Hg or Tl can be too wide as well as too narrow."], "caution": "Some of these results are doubtful; see the notes after them.", "structure": {"cell": {"a": 7.428, "c": 12.553}, "sites": [["Ba", "6h", 0.8277, 0.6554, 0.25], ["Sr", "6g", 0.5, 0, 0], ["Sb", "2a", 0, 0, 0], ["Sb", "2c", "1/3", "2/3", 0.25], ["N", "4f", "1/3", "2/3", 0.6147]], "relaxed_in": "r²SCAN+rVV10", "starting_structure": "a calculated one from the Materials Project"}, "values": {"host_band_gap_eV": 1.34, "stable_charges": [0, -1], "transition_levels": [{"charges": "0/-1", "above_valence_band_eV": 0.0, "below_conduction_band_eV": 1.34, "kind": "shallow acceptor"}]}, "ground_state": {"method": "r²SCAN+rVV10", "program": "our DFT code", "energy_above_hull_meV_per_atom": 12, "magnetic_order": "none"}, "notes_on_the_results": {"notes": ["VASP then ran HSE06 on two of the defect's structures and on the perfect cell, with the atoms held. Those are the states that were stable in r²SCAN or might become so, and the hybrid hasn't tested any other charge. The valence-band top is the perfect cell's highest level, moved by r²SCAN's step from its k-point to the true top, and the gap of 1.3 eV is HSE06's by our DFT code. These values leave out spin–orbit coupling, which narrows the ground state's gap by 0.06 eV.", "As the Fermi level rises through the gap, the defect's charge goes from 0 to −1. (0/−1) is shallow: no deeper state of its hole was found, and a hydrogen-like model with a calculated band mass of 0.3 free-electron masses binds it by under 0.01 eV. No positive state was found to be stable in the gap.", "Counting from the valence-band top, the study from r²SCAN+rVV10's energies, in the same gap, has (0/−1) shallow, under 0.01 eV from the valence-band top by a hydrogen-like model.", "At a charge of −1, it has 2 N at 2.92 Å and 4 Sb at 3.76 Å, where Ba had 2 N at 2.68 Å and 4 Sb at 3.71 to 3.84 Å.", "In HSE06 some of the charge is in a band at a charge of 0, so that state is left out.", "These further numbers aren't settled. A state at a charge of 0 isn't counted, since some of the charge is in a band. If it is counted, then by HSE06's own states, at 0 and −1, (0/−1) lies 0.11 eV inside the valence band. The energy of so spread a hole depends on the cell. At its one k-point, the perfect crystal's highest filled level lies 0.26 eV below the valence-band top, and the hole gains up to 0.07 eV by exchange with itself."], "on_the_method": {"known_error": "Only two deep acceptors' levels were checked, which were 0.06 and 0.13 eV deeper than measured."}}, "run_times": {"this_property": ["Our DFT code, r²SCAN single point, 2 runs (20 atoms): 14 s (18 k-points) and 14 s (75 k-points) on 4 vCPUs (Intel Xeon 6975P-C).", "Our DFT code, r²SCAN single point with band energies, 2 runs (20 atoms, 75 k-points): 14 s (bands at 3 k-points) and 87 s (bands at 48 k-points) on 4 vCPUs (Intel Xeon).", "Our DFT code, HSE06 single point with band energies (20 atoms, 48 k-points, bands at 2 k-points): 4.2 min on 32 vCPUs (Intel Xeon).", "Our DFT code, r²SCAN single point with band energies (20 atoms, 48 k-points, bands at 4 k-points): 29 s on 4 vCPUs (Intel Xeon).", "Our DFT code, r²SCAN DFPT Γ-point phonons, permittivity and Born charges with their ground state (20 atoms, 75 k-points, further k-points of its own for the field's response): 6.2 min on 16 vCPUs (Intel Xeon).", "pydefect, finite-size charge corrections, 11 runs: 2 to 4 s each on 4 vCPUs, summing to 28 s.", "Its runs, timed or not, include those on the perfect crystal, and the semilocal search for the defect's structures."]}}